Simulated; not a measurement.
{"material": "amorphous Tb₀.₈Ge₀.₂O₁.₁₆N₀.₂₉ on 4H-SiC", "family": "amorphous insulators on GaN and silicon carbide", "design": {"channel": "4H-SiC", "host": "Tb", "guest": "Ge", "share": 0.2, "nitrogen": 0.2}, "what": "one periodic stack of amorphous Tb₀.₈Ge₀.₂O₁.₁₆N₀.₂₉ and 4H-SiC(0001), with two interfaces", "formula": "Tb32C120Ge8H24N14O55Si120", "method": "Quenched from the melt with the learned potential PET-MAD, and partly relaxed in r²SCAN (our DFT code) with the channel's inner planes held. The barriers use this stack's line-up, HSE06 edges for the channel, and dielectric-dependent PBE0 edges for the vibrating glass. The channel is two mirrored halves, whose backs are capped with hydrogen and face each other across a gap.", "check_against_measurements": {"summary": "Barriers for holes were compared with 18 photoemission values from three groups, mostly of simple oxides on GaN. A change of insulator within one group's values was 0.63 eV off, against 1.03 eV for predicting no change, but among the metal oxides alone it was hardly better than predicting no change. Barriers for electrons failed the same check (1.6 eV off, no better than no change), and oxynitrides, the interface's own dipole and the other properties are unchecked.", "properties": {"barrier for holes": {"bar": "missed, with an error in a change of 0.63 eV, where 0.5 was allowed and predicting no change gives 1.03", "least_change_taken_as_resolved": "0.65 eV"}}, "failed": {"barrier for electrons": "an error in a change of 1.63 eV, against a bar of 0.50 and 1.60 for predicting no change"}}, "known_limit": "Against 12 measured cases on GaN and SiC, ten of this method's conduction edges were within about 0.8 eV, as often high as low. MgO's was about 3 eV too low, and that of an oxide of Al and Ti 1.5 eV too high. So a change in the barrier for electrons between insulators was no better than predicting none. Where our DFT code holds a lanthanide's 4f shell in the core, it uses pslibrary's PAW files with an added f projector. That projector was set by agreement with VASP, so a repeat in VASP isn't wholly independent.", "caveats": ["The learned potential treated Tb as Y. DFT has Tb with its 4f shell in the core, so the edges leave out any 4f levels.", "By our own rule, a cell is partly crystallised if its cations' strongest Bragg peak is over half a perfect crystal's. Glassy ones have 0.15 to 0.4 of it, and some lie between.", "The hybrid's gaps of these glasses can miss those of real films by about 2 eV either way. Silica's is 9.9 eV against a measured 8.9 (Afanas'ev and Stesmans, 2000), and MgO's barriers on GaN are 2.3 eV for holes and 0.1 for electrons, against a measured 1.2 and 2.8 (Supardan and colleagues, 2019)."], "quench_ps": 13.8, "partly_crystallised": false, "strongest_bragg_peak_of_the_cations": 0.252, "barriers_ev": {"electrons": null, "holes": null}, "r2scan_gap_at_one_k_point_ev": 0.02, "largest_force_left_ev_angstrom": 0.109, "structure_from_learned_potential": {"lattice_angstrom": [[9.228, 5.328, 0.0], [-9.228, 5.328, 0.0], [0.0, 0.0, 46.825]], "sites_fractional": [["Si", 0.0053, 0.5024, 0.5851], ["Si", 0.1773, 0.831, 0.5844], ["Si", 0.0009, 0.0123, 0.5879], ["Si", 0.1712, 0.3392, 0.5845], ["Si", 0.3389, 0.6697, 0.5854], ["Si", 0.3213, 0.156, 0.5834], ["Si", 0.4961, 0.4906, 0.5867], ["Si", 0.6656, 0.8409, 0.5862], ["Si", 0.5033, 0.0108, 0.5841], ["Si", 0.67, 0.3373, 0.5866], ["Si", 0.8424, 0.674, 0.5902], ["Si", 0.8356, 0.1753, 0.584], ["C", 0.1704, 0.6639, 0.5707], ["C", 0.3345, 0.9995, 0.5698], ["C", 0.163, 0.1701, 0.5713], ["C", 0.3378, 0.5029, 0.5719], ["C", 0.5009, 0.8392, 0.5719], ["C", 0.4972, 0.3268, 0.5726], ["C", 0.6678, 0.6679, 0.5752], ["C", 0.8343, 0.0041, 0.5725], ["C", 0.6706, 0.1742, 0.571], ["C", 0.8369, 0.5057, 0.5735], ["C", 0.0064, 0.8421, 0.5753], ["C", 0.0039, 0.3369, 0.5713], ["Si", 0.1673, 0.6659, 0.5311], ["Si", 0.3336, 0.9998, 0.5306], ["Si", 0.1652, 0.1668, 0.5312], ["Si", 0.3343, 0.5007, 0.5315], ["Si", 0.4999, 0.8341, 0.5316], ["Si", 0.4998, 0.3322, 0.5319], ["Si", 0.6671, 0.6667, 0.5331], ["Si", 0.8338, 0.0003, 0.5317], ["Si", 0.6672, 0.1683, 0.5312], ["Si", 0.8337, 0.5015, 0.5324], ["Si", 0.0005, 0.835, 0.5329], ["Si", 0.0007, 0.3341, 0.5312], ["C", 0.1667, 0.5, 0.5182], ["C", 0.3333, 0.8333, 0.5182], ["C", 0.1667, 1.0, 0.5182], ["C", 0.3333, 0.3333, 0.5182], ["C", 0.5, 0.6667, 0.5182], ["C", 0.5, 0.1667, 0.5182], ["C", 0.6667, 0.5, 0.5182], ["C", 0.8333, 0.8333, 0.5182], ["C", 0.6667, 1.0, 0.5182], ["C", 0.8333, 0.3333, 0.5182], ["C", 0.0, 0.6667, 0.5182], ["C", 0.0, 0.1667, 0.5182], ["Si", 0.1667, 0.5, 0.4777], ["Si", 0.3333, 0.8333, 0.4777], ["Si", 0.1667, 1.0, 0.4777], ["Si", 0.3333, 0.3333, 0.4777], ["Si", 0.5, 0.6667, 0.4777], ["Si", 0.5, 0.1667, 0.4777], ["Si", 0.6667, 0.5, 0.4777], ["Si", 0.8333, 0.8333, 0.4777], ["Si", 0.6667, 1.0, 0.4777], ["Si", 0.8333, 0.3333, 0.4777], ["Si", 0.0, 0.6667, 0.4777], ["Si", 0.0, 0.1667, 0.4777], ["C", 0.1667, 0.6667, 0.4642], ["C", 0.3333, 0.0, 0.4642], ["C", 0.1667, 0.1667, 0.4642], ["C", 0.3333, 0.5, 0.4642], ["C", 0.5, 0.8333, 0.4642], ["C", 0.5, 0.3333, 0.4642], ["C", 0.6667, 0.6667, 0.4642], ["C", 0.8333, 0.0, 0.4642], ["C", 0.6667, 0.1667, 0.4642], ["C", 0.8333, 0.5, 0.4642], ["C", 0.0, 0.8333, 0.4642], ["C", 0.0, 0.3333, 0.4642], ["Si", 0.1667, 0.6667, 0.4239], ["Si", 0.3333, 0.0, 0.4239], ["Si", 0.1667, 0.1667, 0.4239], ["Si", 0.3333, 0.5, 0.4239], ["Si", 0.5, 0.8333, 0.4239], ["Si", 0.5, 0.3333, 0.4239], ["Si", 0.6667, 0.6667, 0.4239], ["Si", 0.8333, 0.0, 0.4239], ["Si", 0.6667, 0.1667, 0.4239], ["Si", 0.8333, 0.5, 0.4239], ["Si", 0.0, 0.8333, 0.4239], ["Si", 0.0, 0.3333, 0.4239], ["C", 1.0, 0.5, 0.4106], ["C", 0.1667, 0.8333, 0.4106], ["C", 0.0, 0.0, 0.4106], ["C", 0.1667, 0.3333, 0.4106], ["C", 0.3333, 0.6667, 0.4106], ["C", 0.3333, 0.1667, 0.4106], ["C", 0.5, 0.5, 0.4106], ["C", 0.6667, 0.8333, 0.4106], ["C", 0.5, 1.0, 0.4106], ["C", 0.6667, 0.3333, 0.4106], ["C", 0.8333, 0.6667, 0.4106], ["C", 0.8333, 0.1667, 0.4106], ["Si", 1.0, 0.5, 0.3702], ["Si", 0.1667, 0.8333, 0.3702], ["Si", 0.0, 0.0, 0.3702], ["Si", 0.1667, 0.3333, 0.3702], ["Si", 0.3333, 0.6667, 0.3702], ["Si", 0.3333, 0.1667, 0.3702], ["Si", 0.5, 0.5, 0.3702], ["Si", 0.6667, 0.8333, 0.3702], ["Si", 0.5, 1.0, 0.3702], ["Si", 0.6667, 0.3333, 0.3702], ["Si", 0.8333, 0.6667, 0.3702], ["Si", 0.8333, 0.1667, 0.3702], ["C", 0.1667, 0.6667, 0.3567], ["C", 0.3333, 0.0, 0.3567], ["C", 0.1667, 0.1667, 0.3567], ["C", 0.3333, 0.5, 0.3567], ["C", 0.5, 0.8333, 0.3567], ["C", 0.5, 0.3333, 0.3567], ["C", 0.6667, 0.6667, 0.3567], ["C", 0.8333, 0.0, 0.3567], ["C", 0.6667, 0.1667, 0.3567], ["C", 0.8333, 0.5, 0.3567], ["C", 0.0, 0.8333, 0.3567], ["C", 0.0, 0.3333, 0.3567], ["H", 0.1667, 0.6667, 0.3338], ["H", 0.3333, 0.0, 0.3338], ["H", 0.1667, 0.1667, 0.3338], ["H", 0.3333, 0.5, 0.3338], ["H", 0.5, 0.8333, 0.3338], ["H", 0.5, 0.3333, 0.3338], ["H", 0.6667, 0.6667, 0.3338], ["H", 0.8333, 0.0, 0.3338], ["H", 0.6667, 0.1667, 0.3338], ["H", 0.8333, 0.5, 0.3338], ["H", 0.0, 0.8333, 0.3338], ["H", 0.0, 0.3333, 0.3338], ["Si", 0.9948, 0.4959, 0.0001], ["Si", 0.164, 0.8305, 0.9985], ["Si", 0.0016, 0.0032, 0.9995], ["Si", 0.1668, 0.335, 0.0008], ["Si", 0.3269, 0.6649, 0.0005], ["Si", 0.33, 0.1669, 0.9985], ["Si", 0.5003, 0.5061, 0.9978], ["Si", 0.668, 0.8386, 0.0006], ["Si", 0.5015, 0.0028, 0.999], ["Si", 0.6648, 0.3357, 0.9997], ["Si", 0.8312, 0.6707, 0.9995], ["Si", 0.8365, 0.1677, 0.9993], ["C", 0.1618, 0.6657, 0.0138], ["C", 0.3318, 0.0002, 0.0123], ["C", 0.1668, 0.1677, 0.0138], ["C", 0.3339, 0.5018, 0.0136], ["C", 0.4971, 0.8343, 0.0134], ["C", 0.4969, 0.3355, 0.0121], ["C", 0.6649, 0.6688, 0.0137], ["C", 0.8358, 0.0021, 0.0139], ["C", 0.6677, 0.169, 0.0132], ["C", 0.8305, 0.502, 0.0135], ["C", 0.0006, 0.8355, 0.0129], ["C", 0.0001, 0.3334, 0.0142], ["Si", 0.1658, 0.6667, 0.0536], ["Si", 0.333, 1.0, 0.0529], ["Si", 0.1667, 0.1666, 0.0536], ["Si", 0.3339, 0.5004, 0.0535], ["Si", 0.4994, 0.8336, 0.0534], ["Si", 0.4991, 0.3338, 0.0529], ["Si", 0.666, 0.6666, 0.0534], ["Si", 0.8342, 0.0005, 0.0536], ["Si", 0.6669, 0.1671, 0.0532], ["Si", 0.8327, 0.5003, 0.0534], ["Si", 0.0002, 0.8337, 0.0532], ["Si", 0.9999, 0.3332, 0.0538], ["C", 0.1667, 0.5, 0.0671], ["C", 0.3333, 0.8333, 0.0671], ["C", 0.1667, 1.0, 0.0671], ["C", 0.3333, 0.3333, 0.0671], ["C", 0.5, 0.6667, 0.0671], ["C", 0.5, 0.1667, 0.0671], ["C", 0.6667, 0.5, 0.0671], ["C", 0.8333, 0.8333, 0.0671], ["C", 0.6667, 1.0, 0.0671], ["C", 0.8333, 0.3333, 0.0671], ["C", 0.0, 0.6667, 0.0671], ["C", 0.0, 0.1667, 0.0671], ["Si", 0.1667, 0.5, 0.1075], ["Si", 0.3333, 0.8333, 0.1075], ["Si", 0.1667, 1.0, 0.1075], ["Si", 0.3333, 0.3333, 0.1075], ["Si", 0.5, 0.6667, 0.1075], ["Si", 0.5, 0.1667, 0.1075], ["Si", 0.6667, 0.5, 0.1075], ["Si", 0.8333, 0.8333, 0.1075], ["Si", 0.6667, 1.0, 0.1075], ["Si", 0.8333, 0.3333, 0.1075], ["Si", 0.0, 0.6667, 0.1075], ["Si", 0.0, 0.1667, 0.1075], ["C", 0.1667, 0.6667, 0.121], ["C", 0.3333, 0.0, 0.121], ["C", 0.1667, 0.1667, 0.121], ["C", 0.3333, 0.5, 0.121], ["C", 0.5, 0.8333, 0.121], ["C", 0.5, 0.3333, 0.121], ["C", 0.6667, 0.6667, 0.121], ["C", 0.8333, 0.0, 0.121], ["C", 0.6667, 0.1667, 0.121], ["C", 0.8333, 0.5, 0.121], ["C", 0.0, 0.8333, 0.121], ["C", 0.0, 0.3333, 0.121], ["Si", 0.1667, 0.6667, 0.1613], ["Si", 0.3333, 0.0, 0.1613], ["Si", 0.1667, 0.1667, 0.1613], ["Si", 0.3333, 0.5, 0.1613], ["Si", 0.5, 0.8333, 0.1613], ["Si", 0.5, 0.3333, 0.1613], ["Si", 0.6667, 0.6667, 0.1613], ["Si", 0.8333, 0.0, 0.1613], ["Si", 0.6667, 0.1667, 0.1613], ["Si", 0.8333, 0.5, 0.1613], ["Si", 0.0, 0.8333, 0.1613], ["Si", 0.0, 0.3333, 0.1613], ["C", 1.0, 0.5, 0.1746], ["C", 0.1667, 0.8333, 0.1746], ["C", 0.0, 0.0, 0.1746], ["C", 0.1667, 0.3333, 0.1746], ["C", 0.3333, 0.6667, 0.1746], ["C", 0.3333, 0.1667, 0.1746], ["C", 0.5, 0.5, 0.1746], ["C", 0.6667, 0.8333, 0.1746], ["C", 0.5, 1.0, 0.1746], ["C", 0.6667, 0.3333, 0.1746], ["C", 0.8333, 0.6667, 0.1746], ["C", 0.8333, 0.1667, 0.1746], ["Si", 1.0, 0.5, 0.2151], ["Si", 0.1667, 0.8333, 0.2151], ["Si", 0.0, 0.0, 0.2151], ["Si", 0.1667, 0.3333, 0.2151], ["Si", 0.3333, 0.6667, 0.2151], ["Si", 0.3333, 0.1667, 0.2151], ["Si", 0.5, 0.5, 0.2151], ["Si", 0.6667, 0.8333, 0.2151], ["Si", 0.5, 1.0, 0.2151], ["Si", 0.6667, 0.3333, 0.2151], ["Si", 0.8333, 0.6667, 0.2151], ["Si", 0.8333, 0.1667, 0.2151], ["C", 0.1667, 0.6667, 0.2286], ["C", 0.3333, 0.0, 0.2286], ["C", 0.1667, 0.1667, 0.2286], ["C", 0.3333, 0.5, 0.2286], ["C", 0.5, 0.8333, 0.2286], ["C", 0.5, 0.3333, 0.2286], ["C", 0.6667, 0.6667, 0.2286], ["C", 0.8333, 0.0, 0.2286], ["C", 0.6667, 0.1667, 0.2286], ["C", 0.8333, 0.5, 0.2286], ["C", 0.0, 0.8333, 0.2286], ["C", 0.0, 0.3333, 0.2286], ["H", 0.1667, 0.6667, 0.2514], ["H", 0.3333, 0.0, 0.2514], ["H", 0.1667, 0.1667, 0.2514], ["H", 0.3333, 0.5, 0.2514], ["H", 0.5, 0.8333, 0.2514], ["H", 0.5, 0.3333, 0.2514], ["H", 0.6667, 0.6667, 0.2514], ["H", 0.8333, 0.0, 0.2514], ["H", 0.6667, 0.1667, 0.2514], ["H", 0.8333, 0.5, 0.2514], ["H", 0.0, 0.8333, 0.2514], ["H", 0.0, 0.3333, 0.2514], ["Tb", 0.7236, 0.1883, 0.7028], ["Tb", 0.295, 0.7308, 0.8682], ["O", 0.5169, 0.1055, 0.9064], ["O", 0.6603, 0.3396, 0.9648], ["O", 0.2778, 0.2256, 0.6695], ["O", 0.3526, 0.6711, 0.6206], ["Tb", 0.8679, 0.043, 0.8243], ["O", 0.1093, 0.5552, 0.8872], ["O", 0.6875, 0.7309, 0.9142], ["N", 0.3307, 0.3183, 0.8051], ["Ge", 0.9761, 0.317, 0.7636], ["O", 0.2029, 0.815, 0.6177], ["N", 0.8569, 0.6838, 0.6275], ["Tb", 0.2879, 0.0386, 0.7065], ["O", 0.9339, 0.6461, 0.9186], ["Tb", 0.7013, 0.1979, 0.9372], ["O", 0.0152, 0.4968, 0.6199], ["O", 0.6718, 0.3399, 0.622], ["O", 0.3735, 0.6032, 0.8448], ["Tb", 0.472, 0.0028, 0.7676], ["Tb", 0.8612, 0.4986, 0.6507], ["O", 0.2967, 0.8807, 0.7353], ["Tb", 0.6353, 0.6762, 0.8689], ["Tb", 0.8774, 0.7435, 0.7057], ["Tb", 0.5312, 0.7191, 0.7165], ["N", 0.9049, 0.6098, 0.806], ["O", 0.385, 0.4857, 0.7199], ["Tb", 0.4489, 0.8685, 0.6499], ["O", 0.5401, 0.659, 0.7668], ["O", 0.1624, 0.8212, 0.9635], ["O", 0.3559, 0.6988, 0.685], ["O", 0.7558, 0.3712, 0.9074], ["N", 0.9915, 0.0412, 0.6291], ["Tb", 0.1006, 0.8928, 0.6451], ["N", 0.8085, 0.3112, 0.7522], ["O", 0.6738, 0.6538, 0.8185], ["O", 0.9561, 0.8951, 0.8112], ["O", 0.6696, 0.8522, 0.9666], ["Ge", 0.8629, 0.7195, 0.8288], ["O", 0.1472, 0.9568, 0.9058], ["O", 0.7608, 0.3504, 0.8487], ["N", 0.7833, 0.4421, 0.697], ["O", 0.3541, 0.7836, 0.9137], ["Tb", 0.6845, 0.5088, 0.9319], ["Ge", 0.8053, 0.029, 0.6378], ["O", 0.3684, 0.8119, 0.7935], ["Tb", 0.1906, 0.3632, 0.8313], ["O", 0.0652, 0.1505, 0.8506], ["Tb", 0.1592, 0.6618, 0.7181], ["Tb", 0.1216, 0.6232, 0.9344], ["O", 0.3278, 0.2275, 0.7317], ["O", 0.3592, 0.1335, 0.8474], ["O", 0.0696, 0.6406, 0.6742], ["Tb", 0.5657, 0.2654, 0.8738], ["Tb", 0.545, 0.4091, 0.704], ["O", 0.5091, 0.5239, 0.9629], ["Tb", 0.4292, 0.4195, 0.7636], ["Ge", 0.3729, 0.177, 0.8102], ["N", 0.6521, 0.4747, 0.749], ["Tb", 0.5047, 0.7192, 0.9393], ["N", 0.8786, 0.7493, 0.8664], ["Tb", 0.1822, 0.5311, 0.6522], ["Ge", 0.8169, 0.4728, 0.736], ["O", 0.8362, 0.1853, 0.619], ["Tb", 0.93, 0.8393, 0.9283], ["Tb", 0.5258, 0.7517, 0.8083], ["O", 0.2751, 0.1165, 0.617], ["O", 0.6657, 0.885, 0.8453], ["Tb", 0.644, 0.6607, 0.6415], ["O", 0.0156, 0.0138, 0.9644], ["O", 0.5467, 0.2074, 0.7978], ["O", 0.5064, 0.0387, 0.6184], ["O", 0.9537, 0.1524, 0.7444], ["N", 0.967, 0.6627, 0.742], ["N", 0.6207, 0.9836, 0.7311], ["Tb", 0.1703, 0.2936, 0.7142], ["O", 0.5063, 0.0144, 0.9643], ["O", 0.313, 0.6549, 0.9661], ["Tb", 0.9068, 0.5424, 0.8761], ["O", 0.9853, 0.4819, 0.9662], ["O", 0.3231, 0.969, 0.6644], ["O", 0.7148, 0.0313, 0.6693], ["O", 0.5709, 0.4621, 0.8878], ["Tb", 0.1475, 0.7875, 0.7968], ["Tb", 0.3331, 0.9853, 0.9325], ["N", 0.0654, 0.3053, 0.6736], ["O", 0.7219, 0.9681, 0.7859], ["O", 0.1705, 0.8034, 0.8436], ["O", 0.4876, 0.4651, 0.6212], ["O", 0.1234, 0.4476, 0.7418], ["N", 0.651, 0.6469, 0.6876], ["O", 0.0623, 0.9289, 0.69], ["O", 0.8018, 0.8483, 0.7379], ["O", 0.8406, 0.1666, 0.9653], ["O", 0.5248, 0.193, 0.6913], ["Ge", 0.1299, 0.2195, 0.6486], ["O", 0.1724, 0.3307, 0.9663], ["Tb", 0.1249, 0.9772, 0.8606], ["Tb", 0.458, 0.1916, 0.6445], ["Tb", 0.785, 0.3656, 0.8037], ["N", 0.9826, 0.3047, 0.8023], ["O", 0.1858, 0.351, 0.6198], ["O", 0.2734, 0.0166, 0.7897], ["Tb", 0.7716, 0.6858, 0.7724], ["Ge", 0.1638, 0.193, 0.9426], ["Ge", 0.773, 0.9928, 0.7491], ["N", 0.6614, 0.8627, 0.6229], ["O", 0.3137, 0.1588, 0.9633], ["O", 0.8265, 0.6813, 0.9653]]}, "structure_after_r2scan": {"lattice_angstrom": [[9.228, 5.328, 0.0], [-9.228, 5.328, 0.0], [0.0, 0.0, 46.825]], "sites_fractional": [["Si", 0.0046, 0.5003, 0.5847], ["Si", 0.1751, 0.8287, 0.5841], ["Si", 0.0003, 0.0097, 0.5871], ["Si", 0.1701, 0.3371, 0.5843], ["Si", 0.3379, 0.6683, 0.5852], ["Si", 0.3208, 0.1543, 0.5831], ["Si", 0.4942, 0.4883, 0.5862], ["Si", 0.6646, 0.8377, 0.5854], ["Si", 0.5018, 0.0072, 0.5838], ["Si", 0.6682, 0.3346, 0.586], ["Si", 0.8421, 0.6717, 0.5896], ["Si", 0.8341, 0.1725, 0.5837], ["C", 0.1693, 0.6622, 0.5705], ["C", 0.3335, 0.9976, 0.5697], ["C", 0.163, 0.1688, 0.5711], ["C", 0.3362, 0.5012, 0.5716], ["C", 0.5001, 0.8369, 0.5716], ["C", 0.4962, 0.3252, 0.5723], ["C", 0.6667, 0.6653, 0.5748], ["C", 0.8336, 0.0023, 0.5721], ["C", 0.6693, 0.1715, 0.5709], ["C", 0.836, 0.5033, 0.5732], ["C", 0.005, 0.8398, 0.5746], ["C", 0.0025, 0.3344, 0.5712], ["Si", 0.1673, 0.6656, 0.5311], ["Si", 0.3336, 0.9994, 0.5306], ["Si", 0.1652, 0.1666, 0.5311], ["Si", 0.3339, 0.5004, 0.5315], ["Si", 0.4996, 0.8337, 0.5314], ["Si", 0.4994, 0.3316, 0.5318], ["Si", 0.6669, 0.6661, 0.5329], ["Si", 0.8338, 0.0002, 0.5316], ["Si", 0.667, 0.1678, 0.5311], ["Si", 0.8337, 0.501, 0.5323], ["Si", 0.0005, 0.8349, 0.5327], ["Si", 0.0006, 0.3337, 0.5312], ["C", 0.1667, 0.5, 0.5182], ["C", 0.3333, 0.8333, 0.5182], ["C", 0.1667, 1.0, 0.5182], ["C", 0.3333, 0.3333, 0.5182], ["C", 0.5, 0.6667, 0.5182], ["C", 0.5, 0.1667, 0.5182], ["C", 0.6667, 0.5, 0.5182], ["C", 0.8333, 0.8333, 0.5182], ["C", 0.6667, 1.0, 0.5182], ["C", 0.8333, 0.3333, 0.5182], ["C", 0.0, 0.6667, 0.5182], ["C", 0.0, 0.1667, 0.5182], ["Si", 0.1667, 0.5, 0.4777], ["Si", 0.3333, 0.8333, 0.4777], ["Si", 0.1667, 1.0, 0.4777], ["Si", 0.3333, 0.3333, 0.4777], ["Si", 0.5, 0.6667, 0.4777], ["Si", 0.5, 0.1667, 0.4777], ["Si", 0.6667, 0.5, 0.4777], ["Si", 0.8333, 0.8333, 0.4777], ["Si", 0.6667, 1.0, 0.4777], ["Si", 0.8333, 0.3333, 0.4777], ["Si", 0.0, 0.6667, 0.4777], ["Si", 0.0, 0.1667, 0.4777], ["C", 0.1667, 0.6667, 0.4642], ["C", 0.3333, 0.0, 0.4642], ["C", 0.1667, 0.1667, 0.4642], ["C", 0.3333, 0.5, 0.4642], ["C", 0.5, 0.8333, 0.4642], ["C", 0.5, 0.3333, 0.4642], ["C", 0.6667, 0.6667, 0.4642], ["C", 0.8333, 0.0, 0.4642], ["C", 0.6667, 0.1667, 0.4642], ["C", 0.8333, 0.5, 0.4642], ["C", 0.0, 0.8333, 0.4642], ["C", 0.0, 0.3333, 0.4642], ["Si", 0.1667, 0.6667, 0.4239], ["Si", 0.3333, 0.0, 0.4239], ["Si", 0.1667, 0.1667, 0.4239], ["Si", 0.3333, 0.5, 0.4239], ["Si", 0.5, 0.8333, 0.4239], ["Si", 0.5, 0.3333, 0.4239], ["Si", 0.6667, 0.6667, 0.4239], ["Si", 0.8333, 0.0, 0.4239], ["Si", 0.6667, 0.1667, 0.4239], ["Si", 0.8333, 0.5, 0.4239], ["Si", 0.0, 0.8333, 0.4239], ["Si", 0.0, 0.3333, 0.4239], ["C", 1.0, 0.5, 0.4106], ["C", 0.1667, 0.8333, 0.4106], ["C", 0.0, 0.0, 0.4106], ["C", 0.1667, 0.3333, 0.4106], ["C", 0.3333, 0.6667, 0.4106], ["C", 0.3333, 0.1667, 0.4106], ["C", 0.5, 0.5, 0.4106], ["C", 0.6667, 0.8333, 0.4106], ["C", 0.5, 1.0, 0.4106], ["C", 0.6667, 0.3333, 0.4106], ["C", 0.8333, 0.6667, 0.4106], ["C", 0.8333, 0.1667, 0.4106], ["Si", 1.0, 0.5, 0.3702], ["Si", 0.1667, 0.8333, 0.3702], ["Si", 0.0, 0.0, 0.3702], ["Si", 0.1667, 0.3333, 0.3702], ["Si", 0.3333, 0.6667, 0.3702], ["Si", 0.3333, 0.1667, 0.3702], ["Si", 0.5, 0.5, 0.3702], ["Si", 0.6667, 0.8333, 0.3702], ["Si", 0.5, 1.0, 0.3702], ["Si", 0.6667, 0.3333, 0.3702], ["Si", 0.8333, 0.6667, 0.3702], ["Si", 0.8333, 0.1667, 0.3702], ["C", 0.1667, 0.6667, 0.3567], ["C", 0.3333, 0.0, 0.3567], ["C", 0.1667, 0.1667, 0.3567], ["C", 0.3333, 0.5, 0.3567], ["C", 0.5, 0.8333, 0.3567], ["C", 0.5, 0.3333, 0.3567], ["C", 0.6667, 0.6667, 0.3567], ["C", 0.8333, 0.0, 0.3567], ["C", 0.6667, 0.1667, 0.3567], ["C", 0.8333, 0.5, 0.3567], ["C", 0.0, 0.8333, 0.3567], ["C", 0.0, 0.3333, 0.3567], ["H", 0.1667, 0.6667, 0.3338], ["H", 0.3333, 0.0, 0.3338], ["H", 0.1667, 0.1667, 0.3338], ["H", 0.3333, 0.5, 0.3338], ["H", 0.5, 0.8333, 0.3338], ["H", 0.5, 0.3333, 0.3338], ["H", 0.6667, 0.6667, 0.3338], ["H", 0.8333, 0.0, 0.3338], ["H", 0.6667, 0.1667, 0.3338], ["H", 0.8333, 0.5, 0.3338], ["H", 0.0, 0.8333, 0.3338], ["H", 0.0, 0.3333, 0.3338], ["Si", 0.9947, 0.4936, 0.0001], ["Si", 0.1635, 0.8279, 0.9984], ["Si", 0.0019, 0.0016, 0.9996], ["Si", 0.1676, 0.3335, 0.0004], ["Si", 0.328, 0.6634, 0.0004], ["Si", 0.3307, 0.1649, 0.9986], ["Si", 0.5008, 0.5039, 0.9978], ["Si", 0.6686, 0.837, 0.0002], ["Si", 0.5019, 0.0009, 0.9992], ["Si", 0.665, 0.3332, 0.9996], ["Si", 0.8317, 0.6683, 0.9997], ["Si", 0.8381, 0.1661, 0.9993], ["C", 0.1613, 0.6628, 0.0137], ["C", 0.331, 0.9973, 0.0122], ["C", 0.1666, 0.1655, 0.0138], ["C", 0.3335, 0.4991, 0.0135], ["C", 0.4969, 0.8318, 0.0134], ["C", 0.4965, 0.3327, 0.0121], ["C", 0.6643, 0.6664, 0.0136], ["C", 0.835, 0.9989, 0.0139], ["C", 0.6676, 0.1665, 0.0131], ["C", 0.8295, 0.4991, 0.0136], ["C", 0.9998, 0.8329, 0.013], ["C", 0.0003, 0.3307, 0.0142], ["Si", 0.1661, 0.6666, 0.0536], ["Si", 0.3332, 0.9998, 0.0529], ["Si", 0.1671, 0.1668, 0.0536], ["Si", 0.3342, 0.5003, 0.0535], ["Si", 0.4999, 0.8335, 0.0534], ["Si", 0.4995, 0.3338, 0.0529], ["Si", 0.6664, 0.6668, 0.0534], ["Si", 0.8344, 0.0004, 0.0537], ["Si", 0.6675, 0.1671, 0.0532], ["Si", 0.833, 0.5003, 0.0535], ["Si", 0.0005, 0.8338, 0.0533], ["Si", 0.0005, 0.3333, 0.0538], ["C", 0.1667, 0.5, 0.0671], ["C", 0.3333, 0.8333, 0.0671], ["C", 0.1667, 1.0, 0.0671], ["C", 0.3333, 0.3333, 0.0671], ["C", 0.5, 0.6667, 0.0671], ["C", 0.5, 0.1667, 0.0671], ["C", 0.6667, 0.5, 0.0671], ["C", 0.8333, 0.8333, 0.0671], ["C", 0.6667, 1.0, 0.0671], ["C", 0.8333, 0.3333, 0.0671], ["C", 0.0, 0.6667, 0.0671], ["C", 0.0, 0.1667, 0.0671], ["Si", 0.1667, 0.5, 0.1075], ["Si", 0.3333, 0.8333, 0.1075], ["Si", 0.1667, 1.0, 0.1075], ["Si", 0.3333, 0.3333, 0.1075], ["Si", 0.5, 0.6667, 0.1075], ["Si", 0.5, 0.1667, 0.1075], ["Si", 0.6667, 0.5, 0.1075], ["Si", 0.8333, 0.8333, 0.1075], ["Si", 0.6667, 1.0, 0.1075], ["Si", 0.8333, 0.3333, 0.1075], ["Si", 0.0, 0.6667, 0.1075], ["Si", 0.0, 0.1667, 0.1075], ["C", 0.1667, 0.6667, 0.121], ["C", 0.3333, 0.0, 0.121], ["C", 0.1667, 0.1667, 0.121], ["C", 0.3333, 0.5, 0.121], ["C", 0.5, 0.8333, 0.121], ["C", 0.5, 0.3333, 0.121], ["C", 0.6667, 0.6667, 0.121], ["C", 0.8333, 0.0, 0.121], ["C", 0.6667, 0.1667, 0.121], ["C", 0.8333, 0.5, 0.121], ["C", 0.0, 0.8333, 0.121], ["C", 0.0, 0.3333, 0.121], ["Si", 0.1667, 0.6667, 0.1613], ["Si", 0.3333, 0.0, 0.1613], ["Si", 0.1667, 0.1667, 0.1613], ["Si", 0.3333, 0.5, 0.1613], ["Si", 0.5, 0.8333, 0.1613], ["Si", 0.5, 0.3333, 0.1613], ["Si", 0.6667, 0.6667, 0.1613], ["Si", 0.8333, 0.0, 0.1613], ["Si", 0.6667, 0.1667, 0.1613], ["Si", 0.8333, 0.5, 0.1613], ["Si", 0.0, 0.8333, 0.1613], ["Si", 0.0, 0.3333, 0.1613], ["C", 1.0, 0.5, 0.1746], ["C", 0.1667, 0.8333, 0.1746], ["C", 0.0, 0.0, 0.1746], ["C", 0.1667, 0.3333, 0.1746], ["C", 0.3333, 0.6667, 0.1746], ["C", 0.3333, 0.1667, 0.1746], ["C", 0.5, 0.5, 0.1746], ["C", 0.6667, 0.8333, 0.1746], ["C", 0.5, 1.0, 0.1746], ["C", 0.6667, 0.3333, 0.1746], ["C", 0.8333, 0.6667, 0.1746], ["C", 0.8333, 0.1667, 0.1746], ["Si", 1.0, 0.5, 0.2151], ["Si", 0.1667, 0.8333, 0.2151], ["Si", 0.0, 0.0, 0.2151], ["Si", 0.1667, 0.3333, 0.2151], ["Si", 0.3333, 0.6667, 0.2151], ["Si", 0.3333, 0.1667, 0.2151], ["Si", 0.5, 0.5, 0.2151], ["Si", 0.6667, 0.8333, 0.2151], ["Si", 0.5, 1.0, 0.2151], ["Si", 0.6667, 0.3333, 0.2151], ["Si", 0.8333, 0.6667, 0.2151], ["Si", 0.8333, 0.1667, 0.2151], ["C", 0.1667, 0.6667, 0.2286], ["C", 0.3333, 0.0, 0.2286], ["C", 0.1667, 0.1667, 0.2286], ["C", 0.3333, 0.5, 0.2286], ["C", 0.5, 0.8333, 0.2286], ["C", 0.5, 0.3333, 0.2286], ["C", 0.6667, 0.6667, 0.2286], ["C", 0.8333, 0.0, 0.2286], ["C", 0.6667, 0.1667, 0.2286], ["C", 0.8333, 0.5, 0.2286], ["C", 0.0, 0.8333, 0.2286], ["C", 0.0, 0.3333, 0.2286], ["H", 0.1667, 0.6667, 0.2514], ["H", 0.3333, 0.0, 0.2514], ["H", 0.1667, 0.1667, 0.2514], ["H", 0.3333, 0.5, 0.2514], ["H", 0.5, 0.8333, 0.2514], ["H", 0.5, 0.3333, 0.2514], ["H", 0.6667, 0.6667, 0.2514], ["H", 0.8333, 0.0, 0.2514], ["H", 0.6667, 0.1667, 0.2514], ["H", 0.8333, 0.5, 0.2514], ["H", 0.0, 0.8333, 0.2514], ["H", 0.0, 0.3333, 0.2514], ["Tb", 0.7364, 0.1747, 0.7023], ["Tb", 0.2958, 0.7126, 0.8678], ["O", 0.5178, 0.0923, 0.9062], ["O", 0.6581, 0.3313, 0.9648], ["O", 0.2685, 0.2099, 0.6686], ["O", 0.3528, 0.6699, 0.6204], ["Tb", 0.868, 0.0145, 0.823], ["O", 0.1122, 0.5387, 0.8879], ["O", 0.6946, 0.7228, 0.9138], ["N", 0.3313, 0.2938, 0.8053], ["Ge", 0.977, 0.2907, 0.764], ["O", 0.1952, 0.81, 0.6174], ["N", 0.8569, 0.6799, 0.6268], ["Tb", 0.2923, 0.0134, 0.7074], ["O", 0.9338, 0.6342, 0.9187], ["Tb", 0.701, 0.188, 0.9378], ["O", 0.0145, 0.4941, 0.6195], ["O", 0.669, 0.3361, 0.6214], ["O", 0.3723, 0.5805, 0.8448], ["Tb", 0.4768, 0.9789, 0.7677], ["Tb", 0.8583, 0.4918, 0.6494], ["O", 0.2954, 0.8507, 0.7358], ["Tb", 0.6351, 0.6596, 0.869], ["Tb", 0.8849, 0.7208, 0.7051], ["Tb", 0.5327, 0.6981, 0.7159], ["N", 0.9013, 0.5818, 0.8042], ["O", 0.3823, 0.4642, 0.7183], ["Tb", 0.4599, 0.8643, 0.6505], ["O", 0.5359, 0.6358, 0.7657], ["O", 0.1573, 0.8141, 0.9634], ["O", 0.3571, 0.6838, 0.6843], ["O", 0.7526, 0.3605, 0.9073], ["N", 0.9913, 0.0385, 0.6279], ["Tb", 0.1021, 0.8947, 0.6452], ["N", 0.8107, 0.2866, 0.7522], ["O", 0.6718, 0.6294, 0.8177], ["O", 0.9532, 0.8656, 0.8087], ["O", 0.6691, 0.8474, 0.9661], ["Ge", 0.8611, 0.6916, 0.8276], ["O", 0.1464, 0.9398, 0.9053], ["O", 0.7575, 0.3351, 0.8491], ["N", 0.7928, 0.4292, 0.698], ["O", 0.3538, 0.7747, 0.9133], ["Tb", 0.6845, 0.5006, 0.9321], ["Ge", 0.8073, 0.0221, 0.6366], ["O", 0.3649, 0.7857, 0.793], ["Tb", 0.1909, 0.3363, 0.8321], ["O", 0.0628, 0.1216, 0.8502], ["Tb", 0.1606, 0.6336, 0.7187], ["Tb", 0.123, 0.6134, 0.9347], ["O", 0.3341, 0.2088, 0.7304], ["O", 0.3583, 0.1052, 0.8466], ["O", 0.0651, 0.6333, 0.6755], ["Tb", 0.5612, 0.252, 0.8742], ["Tb", 0.5467, 0.3898, 0.7042], ["O", 0.5092, 0.5196, 0.9629], ["Tb", 0.4228, 0.3949, 0.763], ["Ge", 0.3729, 0.1517, 0.8097], ["N", 0.6481, 0.4501, 0.7491], ["Tb", 0.5053, 0.7091, 0.9388], ["N", 0.8769, 0.727, 0.8649], ["Tb", 0.1821, 0.5267, 0.6518], ["Ge", 0.8143, 0.4483, 0.7378], ["O", 0.8336, 0.1792, 0.6188], ["Tb", 0.933, 0.831, 0.9294], ["Tb", 0.5197, 0.7239, 0.8085], ["O", 0.2746, 0.1122, 0.6167], ["O", 0.6631, 0.8643, 0.8441], ["Tb", 0.6432, 0.6542, 0.6411], ["O", 0.0167, 0.0102, 0.9644], ["O", 0.5473, 0.1807, 0.7976], ["O", 0.5038, 0.0308, 0.6182], ["O", 0.952, 0.1278, 0.7435], ["N", 0.9677, 0.637, 0.7428], ["N", 0.6211, 0.9627, 0.7293], ["Tb", 0.1678, 0.2665, 0.7127], ["O", 0.5067, 0.0092, 0.9644], ["O", 0.3148, 0.6531, 0.966], ["Tb", 0.9087, 0.5254, 0.8767], ["O", 0.9804, 0.4743, 0.9663], ["O", 0.3249, 0.9597, 0.664], ["O", 0.7157, 0.0173, 0.6684], ["O", 0.5597, 0.4455, 0.8888], ["Tb", 0.1451, 0.7655, 0.7948], ["Tb", 0.3328, 0.9742, 0.9324], ["N", 0.0582, 0.2952, 0.6735], ["O", 0.7177, 0.9403, 0.7844], ["O", 0.1661, 0.7765, 0.8421], ["O", 0.4842, 0.4616, 0.6207], ["O", 0.1271, 0.4203, 0.7428], ["N", 0.6573, 0.6274, 0.6869], ["O", 0.0673, 0.9197, 0.6917], ["O", 0.7995, 0.8247, 0.7364], ["O", 0.8451, 0.1611, 0.9654], ["O", 0.5351, 0.1782, 0.6906], ["Ge", 0.1252, 0.214, 0.6479], ["O", 0.1739, 0.3267, 0.9658], ["Tb", 0.1228, 0.9506, 0.8602], ["Tb", 0.4574, 0.1824, 0.6443], ["Tb", 0.7854, 0.3376, 0.8044], ["N", 0.9824, 0.2741, 0.8025], ["O", 0.1831, 0.3472, 0.6197], ["O", 0.2758, 0.9965, 0.7875], ["Tb", 0.7659, 0.6658, 0.7719], ["Ge", 0.1672, 0.1849, 0.9435], ["Ge", 0.7709, 0.9694, 0.7478], ["N", 0.6623, 0.8575, 0.622], ["O", 0.314, 0.1538, 0.9631], ["O", 0.8264, 0.6744, 0.9655]]}, "definitions": "The barrier for holes is the channel's valence edge less the insulator's, and that for electrons is the insulator's conduction edge less the channel's. By our own rule, the glass's valence edge passes over one filled level for every 20 anions, which in oxides usually puts it 0.2 to 0.7 eV under the highest, and with nitrogen can put it further. Its conduction edge passes over up to as many empty levels that are spread over fewer than ten atoms.", "notes_on_the_results": {"why_null": "Most of this design's stacks have no gap, so charge can cross their interfaces and pin the line-up. The mean barriers are left null, as are those of each stack with no gap."}, "run_times": ["r²SCAN and HSE06 on the channel's crystal in our DFT code (8 atoms): 8 s on 16 vCPUs (Intel Xeon).", "melt, quench and vibrations of the glass with PET-MAD, 6 runs (98 atoms): 999 to 2,184 s each on 4 vCPUs (AMD EPYC, Intel Xeon).", "r²SCAN relaxation of the glass in our DFT code, 6 runs (98 atoms): 214 to 774 s each on 16 vCPUs (AMD EPYC, Intel Xeon).", "levels of the glass in our DFT code, once with HSE06 and twice with dielectric-dependent PBE0, 6 runs (98 atoms): 334 to 624 s each on 16 vCPUs (Intel Xeon).", "melt and quench of the insulator on the channel with PET-MAD, 10 runs (277 atoms): 549 to 6,176 s each on 16 vCPUs (AMD EPYC, Intel Xeon).", "r²SCAN relaxation of the stack in our DFT code, 10 runs (373 atoms): 424 to 878 s each on 16 vCPUs (AMD EPYC, Intel Xeon)."]}